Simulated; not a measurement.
{"property": "hyperfine couplings of a paramagnetic defect, as ESR and ENDOR would see them", "host": "crystalline InGaZnO₄, with Ga and Zn ordered in rows", "formula": "InGaZnO4", "defect": "Zn on a site of Ga", "symbol": "Zn_Ga", "charge": 1, "spin_S": "1", "method": "Every coupling is calculated by DFT, and not measured, in the plane-wave PAW program VASP 6.6.1 (a patched build), with the tensors as in Szász, Hornos, Marsman and Gali (Phys. Rev. B 88, 075202). Each is under its method's name: the screened hybrid HSE06; DD-PBE0, an unscreened hybrid with a share of 1/ε∞ = 0.247 of exact exchange (with ε∞ from r²SCAN in our DFT code); the meta-GGA r²SCAN; or the GGA PBEsol. With less exact exchange a trapped carrier tends to spread further. The cell has 168 sites, on r²SCAN's lattice from our DFT code, with the Γ point alone, a cutoff of 405 eV and the PAW files Ga_d_GW, In_d, O and Zn_GW. The starting structure and the spin came from an earlier search over sites, shapes and spins, in r²SCAN and HSE06 in our DFT code. HSE06 relaxed it at that spin, aiming at forces under 0.05 eV/Å. Each method was then made self-consistent at that one structure and spin, from HSE06's orbitals. The contact term includes VASP's perturbative term for the core's polarisation at O, which VASP finds with a GGA's potential in every method. It leaves out the frozen core's polarisation at Ga, In and Zn. No zero-field splitting is given, since this method can't give one for spins on heavier atoms or on separate anions. The calculation is scalar-relativistic, with no spin–orbit coupling, and so has no g shift and no orbital term. It has no vibrations either. Nuclear spins, moments and abundances are from EasySpin's table, after Stone (IAEA INDC(NDS)-0658 and 0650). For Zn the quadrupole moment is from Stone's later table (INDC(NDS)-0833).", "lab_check": "For nuclei other than transition-metal guests' own, the method passed its check against 73 measured couplings of 45 centres: HSE06's median error in a coupling's size was 7%, with 65 within 30%. DD-PBE0's was 7%, r²SCAN's 10% and PBEsol's 19%. HSE06's median error in 16 measured quadrupole couplings' sizes was 8%, and 58 of 71 centres had the point group of their source's model. Signs weren't checked, and many of the measured values were read from abstracts or from others' tables. Another 8 measured centres have no finished calculation.", "known_error": "In tests in HSE06 on a few centres, the largest coupling of the atom with the most spin changed by up to 7% in a cell twice as large (5 centres, in SiC, AlN, Si₃N₄ and HfO₂), by up to 3% with a higher cutoff and finer grids (9 centres), and by under 1% when relaxed further (10). In the first two of those tests, weaker couplings changed by up to 11% and 6%. All of those were at the Γ point. For five more centres in smaller cells of InGaZnO₄, In₂O₃ and ZnO, three of them at a mean-value point, the higher cutoff and finer grids changed none by over 4%. In narrower gaps the spin reaches further, and the errors are larger: for Se⁺ in Si, in PBEsol, 512 sites on a mesh changed the nearest Si's coupling by about 20%, and a weaker one by over a factor of two. Each PAW file was tested on a few small radicals or free ions, against all-electron X2C in PySCF in the same functional, with the coupling's operator by our own code. Each isotope below has VASP's error in a for the worst test with s-like spin, and for the worst with pure p or d spin, whose a comes from polarisation alone, where there was such a test. Those errors are percentages of the all-electron HSE06 value, and a positive one lies on the side away from zero. With p or d spin, much of r²SCAN's and PBEsol's difference from HSE06 in a is this error in the core's treatment, so b and the atoms' spins compare the functionals more fairly. The field gradients weren't tested in that way. Quadrupole couplings of B, Zn, Ga, Ge and In may be somewhat off. Searching 61 defects again, with three times the random moves, found a lower state at 7 of their 183 stable charges (4%).", "definitions": "Couplings are for H = S·A·I, with the state's whole spin S, and include the sign of the isotope's magnetic moment. The isotropic part a is the contact term. The axial part b is half of the dipolar principal value of largest size, so an axial tensor has a + 2b along its axis and a − b across it. At g = 2, 28.0 MHz splits a line by 1 mT. Vzz is the electric field gradient's principal value of largest size, and η is |Vxx − Vyy|/|Vzz|. In the methods other than HSE06, b and Vzz are from the principal values whose axes lie nearest to HSE06's. An atom's spin is the net spin, in electrons, of all the space that is nearer to it than to any other atom, so a vacancy's is shared among its neighbours. The parts by angular momentum are those within its PAW sphere, which misses much of a diffuse orbital and can take in some of a neighbour's. Places are in Å from the defect's middle. They and the axes are in the Cartesian frame of the primitive cell below. A small v is a vacancy.", "notes": ["In r²SCAN the spin has clearly less symmetry than the point group given, so the values there are means over unlike nuclei or directions."], "structure_in_HSE06": {"in_words": "One Zn lies on a 5-fold site of Ga, with 5 O at 1.93 to 2.18 Å.", "atoms_as_element_x_y_z_spin": ["Zn 0.00 0.00 0.00 0.00", "O -1.63 -0.94 0.43 0.00", "O 0.11 0.07 -1.96 0.05", "O 1.79 -1.02 0.21 0.74", "O 0.01 2.07 0.20 0.74", "O 0.09 0.06 2.18 0.04", "Ga -1.54 -0.89 2.45 0.00"]}, "spin_on_all_atoms_by_element": {"HSE06": {"Ga": -0.02, "In": -0.01, "O": 1.99, "Zn": 0.04}, "DD-PBE0": {"Ga": -0.02, "In": -0.01, "O": 1.99, "Zn": 0.04}, "r²SCAN": {"Ga": -0.03, "In": -0.02, "O": 1.84, "Zn": 0.21}, "PBEsol": {"Ga": -0.01, "In": -0.01, "O": 1.77, "Zn": 0.24}}, "isotopes": {"⁶⁷Zn": {"I": "5/2", "γ/2π_MHz/T": 2.669, "Q_barn": 0.122, "natural_abundance_percent": 4.1, "tests_on_radicals": {"with s-like spin": {"all_electron_a_in_HSE06_MHz": 577, "VASP's_error_percent": {"HSE06": -2, "r²SCAN": -1, "PBEsol": 0}}, "VASP's_error_in_b_in_HSE06_percent": 3}}, "¹⁷O": {"I": "5/2", "γ/2π_MHz/T": -5.774, "Q_barn": -0.0256, "natural_abundance_percent": 0.038, "tests_on_radicals": {"with s-like spin": {"all_electron_a_in_HSE06_MHz": -275, "VASP's_error_percent": {"HSE06": 3, "r²SCAN": 15, "PBEsol": 6}}, "with pure p spin": {"all_electron_a_in_HSE06_MHz": -58.8, "VASP's_error_percent": {"HSE06": 5, "r²SCAN": 69, "PBEsol": 19}}, "VASP's_error_in_b_in_HSE06_percent": 2}}, "⁶⁹Ga": {"I": "3/2", "γ/2π_MHz/T": 10.248, "Q_barn": 0.171, "natural_abundance_percent": 60.108, "tests_on_radicals": {"with s-like spin": {"all_electron_a_in_HSE06_MHz": 1783, "VASP's_error_percent": {"HSE06": -1, "r²SCAN": -3, "PBEsol": 0}}, "with pure p spin": {"all_electron_a_in_HSE06_MHz": -310, "VASP's_error_percent": {"HSE06": 22, "r²SCAN": 31, "PBEsol": 5}}, "VASP's_error_in_b_in_HSE06_percent": -2}}, "¹¹⁵In": {"I": "9/2", "γ/2π_MHz/T": 9.386, "Q_barn": 0.77, "natural_abundance_percent": 95.71, "tests_on_radicals": {"with s-like spin": {"all_electron_a_in_HSE06_MHz": 3007, "VASP's_error_percent": {"HSE06": -3, "r²SCAN": 0, "PBEsol": 1}}, "with pure p spin": {"all_electron_a_in_HSE06_MHz": -489, "VASP's_error_percent": {"HSE06": -3, "r²SCAN": 2, "PBEsol": -2}}, "VASP's_error_in_b_in_HSE06_percent": 0}}}, "about_the_shells": "No symmetry was imposed on the runs. The approximate point group has those of the crystal's operations that keep the nearby atoms within 0.07 Å (0.2 Å in a flexible network, if its bonds match), and the main spins and their couplings within 15%, in HSE06 or on a mesh if one was run. Spins and tensors are averaged over it, since the supercell and its k-point often have less symmetry than the defect. Where they split like nuclei by more than that, the group found is too low. A shell is the nuclei of one element that lie about as far from the defect's middle and whose principal values match within about 5% of the largest, by symmetry or by chance. Its values are their mean, and its place, neighbours and axis are those of one of them. Only the defect's own atoms, those with the most spin and the most strongly coupled are given, and none that lies nearly as close to the defect's image in the next cell. The values are for one frozen structure, whose spin can be gathered on fewer atoms than ESR finds. A real centre that hops or tunnels between like distortions shows their average, and one on another of the host's sites may differ.", "approximate_point_group": "Cs", "shells": [{"nucleus": "⁶⁷Zn", "count": 1, "role": "the defect's own", "place_Å": "0.00 0.00 0.00", "from_the_nearest_atom_with_the_most_spin_Å": 2.07, "neighbours": "5 O at 1.93 to 2.18 Å", "spin_on_each_atom": {"HSE06": -0.003, "DD-PBE0": -0.003, "r²SCAN": 0.038, "PBEsol": 0.051}, "spin_in_its_sphere_in_HSE06": {"s": -0.007, "p": -0.009, "d": 0.014}, "isotropic_a_MHz": {"HSE06": -13.2, "DD-PBE0": -13.0, "r²SCAN": -29.4, "PBEsol": -13.7}, "axial_b_MHz": {"HSE06": 0.48, "DD-PBE0": 0.47, "r²SCAN": 3.21, "PBEsol": 3.48}, "principal_values_in_HSE06_MHz": [-13.7, -13.6, -12.2], "axis_of_b_in_HSE06": "-0.01 -0.01 1.00", "quadrupole_coupling_eQVzz/h_MHz": {"HSE06": -15.4, "DD-PBE0": -15.4, "r²SCAN": -8.8, "PBEsol": -10.0}, "η_in_HSE06": 0.98}, {"nucleus": "¹⁷O", "count": 2, "role": "the one with the most spin in HSE06", "place_Å": "0.01 2.07 0.20", "neighbours": "1 Ga at 1.93 Å and 2 Zn at 2.05 to 2.08 Å", "spin_on_each_atom": {"HSE06": 0.737, "DD-PBE0": 0.74, "r²SCAN": 0.344, "PBEsol": 0.348}, "spin_in_its_sphere_in_HSE06": {"s": 0.012, "p": 0.611}, "isotropic_a_MHz": {"HSE06": -25.3, "DD-PBE0": -25.0, "r²SCAN": 3.69, "PBEsol": -8.31}, "core's_part_of_a_in_HSE06_MHz": 49.1, "axial_b_MHz": {"HSE06": -56.8, "DD-PBE0": -57.1, "r²SCAN": -25.5, "PBEsol": -24.0}, "principal_values_in_HSE06_MHz": [-139, 31.6, 31.3], "axis_of_b_in_HSE06": "-0.15 0.01 0.99", "quadrupole_coupling_eQVzz/h_MHz": {"HSE06": -11.3, "DD-PBE0": -11.4, "r²SCAN": -2.66, "PBEsol": -2.41}, "η_in_HSE06": 0.21}, {"nucleus": "⁶⁹Ga", "count": 2, "place_Å": "-1.68 2.99 0.00", "from_the_nearest_atom_with_the_most_spin_Å": 1.93, "neighbours": "5 O at 1.85 to 2.15 Å", "spin_on_each_atom": {"HSE06": -0.01, "DD-PBE0": -0.01, "r²SCAN": -0.005, "PBEsol": -0.004}, "spin_in_its_sphere_in_HSE06": {"s": -0.004, "p": -0.009, "d": -0.001}, "isotropic_a_MHz": {"HSE06": -33.5, "DD-PBE0": -33.3, "r²SCAN": -16.8, "PBEsol": -20.3}, "axial_b_MHz": {"HSE06": 0.48, "DD-PBE0": 0.48, "r²SCAN": -0.29, "PBEsol": 0.01}, "principal_values_in_HSE06_MHz": [-34.4, -33.6, -32.6], "quadrupole_coupling_eQVzz/h_MHz": {"HSE06": 18.3, "DD-PBE0": 18.4, "r²SCAN": 11.2, "PBEsol": 11.4}, "η_in_HSE06": 0.97}, {"nucleus": "¹⁷O", "count": 2, "place_Å": "-1.54 2.87 2.14", "from_the_nearest_atom_with_the_most_spin_Å": 2.61, "neighbours": "2 Ga at 1.91 to 2.15 Å and 2 Zn at 1.97 to 2.01 Å", "spin_on_each_atom": {"HSE06": 0.082, "DD-PBE0": 0.082, "r²SCAN": 0.053, "PBEsol": 0.057}, "spin_in_its_sphere_in_HSE06": {"s": 0.002, "p": 0.075}, "isotropic_a_MHz": {"HSE06": -7.18, "DD-PBE0": -7.18, "r²SCAN": -3.37, "PBEsol": -2.27}, "core's_part_of_a_in_HSE06_MHz": 6.13, "axial_b_MHz": {"HSE06": -7.26, "DD-PBE0": -7.24, "r²SCAN": -4.87, "PBEsol": -4.74}, "principal_values_in_HSE06_MHz": [-21.7, 0.14, 0.01], "axis_of_b_in_HSE06": "0.70 -0.47 -0.54", "quadrupole_coupling_eQVzz/h_MHz": {"HSE06": -2.67, "DD-PBE0": -2.67, "r²SCAN": -2.35, "PBEsol": -2.21}, "η_in_HSE06": 0.91}, {"nucleus": "¹¹⁵In", "count": 1, "place_Å": "3.40 1.97 -2.98", "from_the_nearest_atom_with_the_most_spin_Å": 4.66, "neighbours": "6 O at 2.15 to 2.23 Å", "spin_on_each_atom": {"HSE06": -0.001, "DD-PBE0": -0.001, "r²SCAN": -0.001, "PBEsol": 0.0}, "spin_in_its_sphere_in_HSE06": {"s": -0.002, "p": -0.001, "d": 0.001}, "isotropic_a_MHz": {"HSE06": -21.0, "DD-PBE0": -20.3, "r²SCAN": -34.7, "PBEsol": -24.5}, "axial_b_MHz": {"HSE06": 0.29, "DD-PBE0": 0.28, "r²SCAN": 0.45, "PBEsol": 0.41}, "principal_values_in_HSE06_MHz": [-21.5, -21.1, -20.4], "axis_of_b_in_HSE06": "0.73 0.42 -0.53", "quadrupole_coupling_eQVzz/h_MHz": {"HSE06": 180, "DD-PBE0": 180, "r²SCAN": 173, "PBEsol": 175}, "η_in_HSE06": 0.45}, {"nucleus": "⁶⁷Zn", "count": 2, "place_Å": "0.14 1.97 2.66", "from_the_nearest_atom_with_the_most_spin_Å": 2.47, "neighbours": "4 O at 1.94 to 1.99 Å", "spin_on_each_atom": {"HSE06": 0.014, "DD-PBE0": 0.014, "r²SCAN": 0.038, "PBEsol": 0.037}, "spin_in_its_sphere_in_HSE06": {"s": -0.006, "p": -0.007, "d": 0.028}, "isotropic_a_MHz": {"HSE06": -12.6, "DD-PBE0": -12.5, "r²SCAN": -13.4, "PBEsol": -7.67}, "axial_b_MHz": {"HSE06": 1.45, "DD-PBE0": 1.45, "r²SCAN": 2.75, "PBEsol": 2.41}, "principal_values_in_HSE06_MHz": [-14.2, -13.9, -9.7], "axis_of_b_in_HSE06": "-0.09 0.01 1.00", "quadrupole_coupling_eQVzz/h_MHz": {"HSE06": 4.9, "DD-PBE0": 4.9, "r²SCAN": 6.23, "PBEsol": 5.85}, "η_in_HSE06": 0.95}, {"nucleus": "¹¹⁵In", "count": 2, "place_Å": "1.73 -0.89 -3.07", "from_the_nearest_atom_with_the_most_spin_Å": 3.28, "neighbours": "6 O at 2.14 to 2.24 Å", "spin_on_each_atom": {"HSE06": -0.002, "DD-PBE0": -0.002, "r²SCAN": -0.002, "PBEsol": -0.001}, "spin_in_its_sphere_in_HSE06": {"s": -0.001, "p": -0.001}, "isotropic_a_MHz": {"HSE06": -12.8, "DD-PBE0": -12.3, "r²SCAN": -43.9, "PBEsol": -20.5}, "axial_b_MHz": {"HSE06": 0.22, "DD-PBE0": 0.22, "r²SCAN": 0.3, "PBEsol": 0.35}, "principal_values_in_HSE06_MHz": [-13.1, -12.9, -12.3], "axis_of_b_in_HSE06": "-0.49 0.76 0.43", "quadrupole_coupling_eQVzz/h_MHz": {"HSE06": 153, "DD-PBE0": 153, "r²SCAN": 144, "PBEsol": 147}, "η_in_HSE06": 0.7}, {"nucleus": "¹¹⁵In", "count": 1, "place_Å": "-1.58 -0.91 -3.04", "from_the_nearest_atom_with_the_most_spin_Å": 4.68, "neighbours": "6 O at 2.16 to 2.23 Å", "spin_on_each_atom": {"HSE06": -0.001, "DD-PBE0": -0.001, "r²SCAN": -0.002, "PBEsol": -0.001}, "spin_in_its_sphere_in_HSE06": {"s": -0.001, "d": 0.001}, "isotropic_a_MHz": {"HSE06": -10.8, "DD-PBE0": -10.3, "r²SCAN": -36.2, "PBEsol": -16.2}, "axial_b_MHz": {"HSE06": 0.23, "DD-PBE0": 0.23, "r²SCAN": 0.28, "PBEsol": 0.29}, "principal_values_in_HSE06_MHz": [-11.1, -10.8, -10.3], "axis_of_b_in_HSE06": "0.64 0.37 0.67", "quadrupole_coupling_eQVzz/h_MHz": {"HSE06": 195, "DD-PBE0": 195, "r²SCAN": 186, "PBEsol": 189}, "η_in_HSE06": 0.45}], "agreement_between_methods": {"about": "Each is against HSE06. The overlap is 1 − Σ|s − s′|/Σ(|s| + |s′|) over all atoms, and is 1 where their spins are the same. The counts and the mean are over the shells above that have a principal value of 5 MHz or more in HSE06, and the mean is of the changes' sizes, in the principal value whose axis lies nearest to that of HSE06's largest. DD-PBE0 has nearly HSE06's share of exact exchange in this host, so their agreement is little test.", "DD-PBE0": {"overlap_of_the_atoms'_spins": 1.0, "shells_with_the_same_sign_of_a": "8 of 8", "same_strongest_shell": true, "mean_change_in_the_largest_principal_value_percent": 2}, "r²SCAN": {"overlap_of_the_atoms'_spins": 0.56, "shells_with_the_same_sign_of_a": "7 of 8", "same_strongest_shell": true, "mean_change_in_the_largest_principal_value_percent": 104}, "PBEsol": {"overlap_of_the_atoms'_spins": 0.58, "shells_with_the_same_sign_of_a": "8 of 8", "same_strongest_shell": true, "mean_change_in_the_largest_principal_value_percent": 41}}, "host_crystal": {"space_group": "P2/m", "primitive_cell_Å": ["6.6346 0.0248 0.0275", "-1.6479 2.8543 0.0000", "1.6985 0.9806 8.6074"], "supercell_matrix": [[-2, -3, 1], [0, 3, -1], [-1, -3, -1]], "nearest_image_Å": 13.2}, "run_times": ["a rough start in PBEsol or PBEsol+U, an HSE06 relaxation, and the couplings in HSE06 and then in the three other methods, in VASP (168 atoms): 5,560 s on 32 vCPUs (AMD EPYC)."]}